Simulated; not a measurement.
{"formula": "AgPbICl2", "space_group": "P2_1/m", "property": "refractive index and optical absorption", "method": {"name": "r²SCAN with spin–orbit coupling, by independent particles, with the shift that would give HSE06's gap without the coupling, and without excitons, local fields or phonons", "program": "dft", "known_error": "In our tests it missed 15 measured gaps of compounds of Tl, Pb or Bi by 0.4 eV on average, mostly too low, and eight refractive indices were 4% too high."}, "notes": ["Each transition is smeared by 0.1 eV, which limits how well an onset is placed.", "Local fields would lower the index and the absorption most for light polarised perpendicular to its layers. In our tests on four layered semiconductors, that index less the one within the layers was 0.2 to 0.6 too high, so a large birefringence may be half the real one, and a small one many times too small or of the wrong sign.", "If this is a halide perovskite, its gap with the coupling is far too narrow: in our tests by 0.5 eV with germanium, and in static cubic cells by 1.1 to 2.1 with tin and 1.5 with lead.", "The remaining notes are on the crystal's structure and ground state.", "r²SCAN+rVV10 puts Cu's and Ag's filled d levels too high, so such a compound's gap is typically 1 to 2 eV too narrow, and can close.", "With spin–orbit coupling a gap in r²SCAN+rVV10 is usually too narrow, so it needn't be nearer the real one than the gap without."], "values": {"refractive_index_at_long_wavelengths": 2.25, "electronic_permittivity": 5.06, "refractive_index_at_589_nm": 2.39, "refractive_index_at_589_nm_by_polarisation": {"nearly perpendicular to the ab plane": 2.31, "at 7° from a": 2.42, "along b": 2.45}, "birefringence_at_long_wavelengths": 0.098, "birefringence_at_589_nm": 0.133, "abbe_number": null, "onset_of_direct_absorption_at_1_per_μm_eV": 2.5, "onset_above_band_gap_eV": 0.09, "onset_of_direct_absorption_at_10_per_μm_eV": 3.48, "direct_absorption_at_589_nm_per_μm": 0, "efficiency_of_an_ideal_solar_cell_0.5_μm_thick_by_direct_absorption_percent": 10.8}, "structure": {"cell": {"a": 7.699, "b": 4.31, "c": 8.818, "beta": 95.99}, "sites": [["Ag", "2e", 0.05, 0.25, 0.3985], ["Pb", "2e", 0.3436, 0.25, 0.8139], ["I", "2e", 0.7165, 0.25, 0.533], ["Cl", "2e", 0.3951, 0.25, 0.1259], ["Cl", "2e", 0.8875, 0.25, 0.1269]], "relaxed_in": "r²SCAN+rVV10", "starting_structure": "a calculated one from the Alexandria database"}, "ground_state": {"method": "r²SCAN+rVV10", "program": "dft", "energy_above_hull_meV_per_atom": 53, "magnetic_order": "none"}, "notes_on_the_results": {"notes": ["Every transition is moved up by 0.56 eV, which without the coupling would make the least direct gap 2.90 eV, as in HSE06. The coupling narrows r²SCAN's least direct gap by 0.42 eV, to 1.92 eV, which the shift makes 2.48 eV. It narrows r²SCAN's band gap by 0.48 eV, and the same change turns the 2.89 eV in HSE06 into 2.41 eV.", "Some polarisation reaches 1 per μm at 2.48 eV, and at 2.88 eV all of them do, a spread of 0.40 eV. The first polarisation lies along b and the last at 24° from c, 90° apart.", "Up to 9 eV, the mean ε₂, smoothed by 0.1 eV, has peaks of 6.1 at 5.6 eV and 6.4 at 6.9 eV.", "The mean index rises by 0.1548 from 656 to 486 nm, for an Abbe number of 9.0, which doesn't count, since the crystal absorbs at or near those wavelengths.", "Sunlight (AM1.5G) offers 7.4 mA/cm² above the band gap of 2.41 eV, of which a film 500 nm thick on a mirror, with no reflection at its front, absorbs 5.6 by direct transitions. With only the radiative loss of a perfect absorber with that gap, a film's efficiency would be 10.8%.", "Without the coupling, by the same functional and shift, absorption would reach 1 per μm at 2.94 eV, which is 0.05 eV above its band gap of 2.89 eV; the spread between polarisations would be 0.68 eV; the index at 589 nm would be 2.32; the Abbe number would be 13.6; a film's efficiency would be 5.0%."]}, "run_times": {"this_property": ["r²SCAN single point, 2 runs (10 atoms): 11 s (36 k-points) and 40 s (140 k-points) on 4 vCPUs (Intel Xeon).", "r²SCAN single point with band energies (10 atoms, 36 k-points, bands at 79 k-points): 10 s on 16 vCPUs (Intel Xeon).", "r²SCAN single point with band energies (10 atoms, 36 k-points, bands at 10 k-points): 14 s on 4 vCPUs (Intel Xeon).", "HSE06 single point with band energies (10 atoms, 36 k-points, bands at 3 k-points): 43 s on 16 vCPUs (Intel Xeon).", "r²SCAN+SOC single point with band energies (10 atoms, 36 k-points, with a search for the band edges over many further k-points): 27 s on 16 vCPUs (Intel Xeon).", "r²SCAN+SOC single point with independent-particle optics (10 atoms, 50 k-points, 1,350-point k-mesh for the optics, 232 bands): 12 min on 16 vCPUs (Intel Xeon).", "r²SCAN single point with independent-particle optics (10 atoms, 50 k-points, 1,350-point k-mesh for the optics, 116 bands): 64 s on 16 vCPUs (Intel Xeon).", "r²SCAN single point with independent-particle optics (10 atoms, 60 k-points, 30-point k-mesh for the optics, 116 bands, k·p interpolation between the k-points): 82 s on 4 vCPUs (Intel Xeon).", "Together these used 4.0 vCPU-hours."]}}